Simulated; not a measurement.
{"formula": "Si2CN4", "space_group": "Aea2", "property": "a dopant's or impurity's charge states, levels and formation energy", "of": {"defect": "Bi on Si's site"}, "series": ["Guests on Si's site in Si2CN4 (Aea2)", "Bi on Si's site in different crystals"], "results": {"r²SCAN": {"method": {"name": "r²SCAN supercell at one k-point, searched from several starting structures in PBEsol, corrected for its size, and set against HSE06's band edges, with the energies of the states that are stable or nearly so from a larger supercell of 168 atoms", "program": "VASP 6.6.1 for the supercells and the alignment of the band edges, and our DFT code for the host's permittivities, gap in HSE06 and competing phases, with our own scripts for the search, the relaxations and the size correction", "known_error": "As it's run here, 16 levels of single donors were 0.12 eV from measured ones on average, or 39% of their mean depth. It gave no value for 4 more, which may be the harder ones. The tests of the method as it's run here weren't blind: the calculation, and our rules for which values count, were refined after results on those cases had been seen, though nothing was fitted to them. With earlier builds and no larger supercell, a blind test missed our pass mark on 20 donors, whose depths were 0.15 eV from measured ones on average (75% of the mean depth). Localised holes have come out as much as 0.8 eV too deep, which for Zn in Ga₂O₃ was 108% of the measured depth. Formation energies were checked only for 8 interstitial 3d metals in Si, and were 0.43 eV (16%) from measured ones on average, and mostly too low.", "formation_energies": "They are VASP's, all lowered by 0.01 eV, which is our DFT code's difference from it on single points at a charge of −1, each with its own elements. That is because VASP's PAW files here are lighter."}, "values": {"host_band_gap_in_HSE06_eV": 5.77, "stable_charges": [1, 0, -1, -2, -3], "further_charges_may_be_stable": true, "transition_levels": [{"charges": "+1/0", "above_valence_band_eV": null, "below_conduction_band_eV": null}, {"charges": "0/-1", "rests_on": "the carrier's orbital in the distorted cell without it, which avoids self-interaction", "above_valence_band_eV": 2.03, "below_conduction_band_eV": 3.75, "kind": "hole localised at the defect"}, {"charges": "-1/-2", "above_valence_band_eV": 5.12, "below_conduction_band_eV": 0.65}, {"charges": "-2/-3", "above_valence_band_eV": 5.74, "below_conduction_band_eV": 0.03}], "formation_energy_with_fermi_level_at_valence_band_top_eV": {"+1": 2.89, "0": 2.91, "-1": 4.93, "-2": 10.05, "-3": 15.79}, "formation_energy_with_fermi_level_in_mid_gap_eV": 2.05, "growth_for_these_energies": {"chemical_potentials_from_elements_at_0_K_eV": {"Bi": 0.0, "Si": -2.98}, "in_equilibrium_with": ["the phases into which the crystal would decompose, in its place", "elemental Bi", "solid Si₃N₄ from the Materials Project"]}, "unpaired_electrons": {"+1": 0, "0": 1, "-1": 0, "-2": 1, "-3": 0}, "capture_of_a_carrier": {"charge_before": 0, "captures": "electron", "zero_phonon_line_eV": 3.75, "relaxation_energy_eV": 0.77, "mean_phonon_energy_meV": 91, "huang_rhys_factor": 8.5, "classical_barrier_to_nonradiative_capture_eV": 2.89, "emission_peak_if_radiative_eV": 2.98, "emission_width_at_300_K_eV": 0.64}}, "bader_charges": {"method": "Bader's partition of r²SCAN's density in our DFT code, on VASP's structures and spins, in units of e. They are usually much smaller than formal charges.", "by_the_cell's_charge": {"+1": {"guest": 2.05, "atom_that_it_replaces": 3.25, "nearest_neighbours": [{"element": "N", "count": 4, "mean_charge": -1.8, "in_the_perfect_crystal": -2.26}]}, "−1": {"guest": 1.74, "atom_that_it_replaces": 3.25, "nearest_neighbours": [{"element": "N", "count": 4, "mean_charge": -1.99, "in_the_perfect_crystal": -2.26}]}, "−2": {"guest": 1.21, "atom_that_it_replaces": 3.25, "nearest_neighbours": [{"element": "C", "count": 1, "mean_charge": 1.6, "in_the_perfect_crystal": 1.94}, {"element": "N", "count": 4, "mean_charge": -2.02, "in_the_perfect_crystal": -2.26}]}, "−3": {"guest": 0.61, "atom_that_it_replaces": 3.25, "nearest_neighbours": [{"element": "N", "count": 2, "mean_charge": -2.24, "in_the_perfect_crystal": -2.41}]}}}, "second_code": {"method": "Our DFT code repeated the stable states in r²SCAN as single points on VASP's structures and spins, with its own PAW files and its own energies of the elements. It then searched each for a lower electronic state, with the spin free and the atoms held. The structures, the band edges, any change in a larger supercell and any hydrogen-like estimate are taken from the first calculation, so those aren't checked. For a localised carrier only the closed shell at its structure was repeated, since its energy is taken from that.", "levels_above_valence_band": {"(0/−1)": {"VASP_eV": 2.03, "dft_eV": 2.06, "difference_as_percent_of_the_gap": 0.6}, "(−1/−2)": {"VASP_eV": 5.12, "dft_eV": 5.11, "difference_as_percent_of_the_gap": -0.1}, "(−2/−3)": {"VASP_eV": 5.74, "dft_eV": 5.72, "difference_as_percent_of_the_gap": -0.4}}, "formation_energy_from_the_elements_in_mid_gap": {"VASP_eV": 5.03, "dft_eV": 5.02, "difference_as_percent": -0.1}, "search_by_charge": {"+1": "It found no state more than 0.05 eV lower.", "−1": "It found no state more than 0.05 eV lower.", "−2": "It found no state more than 0.05 eV lower.", "−3": "It found no state more than 0.05 eV lower."}}, "g0w0": {"method": "Our DFT code ran G₀W₀ from r²SCAN, without spin–orbit coupling, on the host's own cell, with a k-mesh of 3×3×3, and on the defect's closed shells, with the supercell's 84 sites and one k-point. A closed shell's quasiparticle gives the level with the atoms held, and our own code corrects that for the cell's size, taking its charge as a point. VASP's energy of the relaxation that follows is added where an electron leaves, and subtracted where one arrives. A level that takes several electrons at once is the mean of its steps. These levels weren't converged in the cell's size or checked against measurements, and a d or f level can depend strongly on the functional from which G₀W₀ starts.", "host's_gap_eV": 7.07, "levels": {"(−1/−2)": {"r²SCAN's_level_as_percent_of_HSE06's_gap": 89, "G₀W₀'s_level_above_its_valence_band_eV": 5.83, "as_percent_of_its_gap": 83, "steps": [{"from_charge": -1, "to_charge": -2, "G₀W₀'s_level_with_the_atoms_held_eV": 6.92, "r²SCAN's_relaxation_energy_eV": 1.09}]}, "(−2/−3)": {"r²SCAN's_level_as_percent_of_HSE06's_gap": 99, "G₀W₀'s_level_above_its_valence_band_eV": 6.37, "as_percent_of_its_gap": 90, "steps": [{"from_charge": -3, "to_charge": -2, "G₀W₀'s_level_with_the_atoms_held_eV": 5.44, "r²SCAN's_relaxation_energy_eV": 0.87, "change_in_a_larger_supercell_eV": 0.05}]}}}}, "HSE06": {"method": {"name": "HSE06 supercell at one k-point, with the atoms relaxed from where r²SCAN left them after a search in PBEsol, and from its own state with a further hole, and corrected for its size, with r²SCAN's changes of energy in a larger supercell of 168 atoms", "program": "Our DFT code, after the semilocal runs in VASP 6.6.1, with our own scripts for the search, the relaxations and the size correction", "known_error": "As it's run here, 19 levels of single donors were 0.10 eV from measured ones on average, or 32% of their mean depth. It gave no value for 1 more, which may be the harder ones. The tests of the method as it's run here weren't blind: the calculation, and our rules for which values count, were refined after results on those cases had been seen, though nothing was fitted to them. With an earlier build of VASP, no larger supercell and the atoms held, a blind test missed our pass mark on 20 donors, whose depths were 0.13 eV from measured ones on average (59% of the mean depth). It usually binds a localised hole less deeply than the study in r²SCAN does."}, "values": {"host_band_gap_eV": 5.78, "stable_charges": [1, 0, -1, -2, -3], "further_charges_may_be_stable": true, "transition_levels": [{"charges": "+1/0", "above_valence_band_eV": 0.79, "below_conduction_band_eV": 4.99}, {"charges": "0/-1", "above_valence_band_eV": 1.36, "below_conduction_band_eV": 4.42}, {"charges": "-1/-2", "above_valence_band_eV": 5.14, "below_conduction_band_eV": 0.64}, {"charges": "-2/-3", "above_valence_band_eV": 5.71, "below_conduction_band_eV": 0.07}], "capture_of_a_carrier": {"charge_before": 0, "captures": "electron", "zero_phonon_line_eV": 4.42, "relaxation_energy_eV": 0.69, "mean_phonon_energy_meV": 95, "huang_rhys_factor": null, "classical_barrier_to_nonradiative_capture_eV": 5.05, "emission_peak_if_radiative_eV": 3.73, "emission_width_at_300_K_eV": 0.62}}}, "DD-RSH-CAM": {"method": {"name": "DD-RSH-CAM supercell at one k-point, with the atoms relaxed from where r²SCAN left them after a search in PBEsol, and from its own state with a further hole, and corrected for its size, with r²SCAN's changes of energy in a larger supercell of 168 atoms", "program": "Our DFT code, after the semilocal runs in VASP 6.6.1, with our own scripts for the search, the relaxations and the size correction", "known_error": "As it's run here, 20 levels of single donors were 0.15 eV from measured ones on average, or 50% of their mean depth, and mostly too deep. The tests of the method as it's run here weren't blind: the calculation, and our rules for which values count, were refined after results on those cases had been seen, though nothing was fitted to them. With an earlier build of VASP, no larger supercell and the atoms held, a blind test missed our pass mark on 17 donors, whose depths were 0.19 eV from measured ones on average (79% of the mean depth). Localised holes have come out over 1 eV too deep, which for Li in MgO is over 150% of the measured depth."}, "values": {"host_band_gap_eV": 7.46, "stable_charges": [1, 0, -1, -2, -3], "further_charges_may_be_stable": true, "transition_levels": [{"charges": "+1/0", "above_valence_band_eV": 1.72, "below_conduction_band_eV": 5.74}, {"charges": "0/-1", "above_valence_band_eV": 2.47, "below_conduction_band_eV": 4.98}, {"charges": "-1/-2", "above_valence_band_eV": 6.11, "below_conduction_band_eV": 1.35}, {"charges": "-2/-3", "above_valence_band_eV": 6.77, "below_conduction_band_eV": 0.69}], "capture_of_a_carrier": {"charge_before": 0, "captures": "electron", "zero_phonon_line_eV": 4.98, "relaxation_energy_eV": 0.75, "mean_phonon_energy_meV": 104, "huang_rhys_factor": null, "classical_barrier_to_nonradiative_capture_eV": 5.96, "emission_peak_if_radiative_eV": 4.23, "emission_width_at_300_K_eV": 0.67}}}}, "agreement": "The functionals r²SCAN, HSE06 and DD-RSH-CAM agree that this defect can turn positive (a donor level) or negative (an acceptor level), and that it is stable at a charge of +1, 0, −1, −2 and −3. A level counts here however deep it is, and needn't dope the crystal. Further charges may be stable in each. Of the levels that can be compared, (0/−1) differs most: r²SCAN, HSE06 and DD-RSH-CAM put it 35%, 24% and 33% of the way up their gaps, and differ by 11% of the gap. Levels that aren't settled in r²SCAN are left out of this comparison, and may differ more. These results aren't independent: the hybrids start from r²SCAN's structures and spins, from each other's, or from their own with a further hole, and try no other charge, and r²SCAN takes HSE06's band edges.", "formation_energy_from_the_elements_in_mid_gap": {"about": "The guest comes from its element at 0 K, and any atom that it replaces returns to its own, so no compound limits their chemical potentials. The Fermi level is in the middle of HSE06's gap, and each method has its own lowest charge there. The elements have r²SCAN's structures and magnetic orders in each method, but for weak moments and moves worth under 0.05 eV, and any change that r²SCAN found in a larger supercell is added in each, unless the notes on HSE06 say otherwise. Unless it's noted otherwise, the r²SCAN and rev-vdW-DF2 values are VASP's, shifted by our DFT code's difference from it on single points in r²SCAN. The HSE06 value comes from the same code and supercells as its levels, with no dispersion forces. The rev-vdW-DF2 value comes from single points in VASP on r²SCAN's structures and spins, at each charge within 0.5 eV of the lowest in r²SCAN. HSE06's and rev-vdW-DF2's formation energies haven't been checked against measurements.", "r²SCAN": {"program": "VASP, shifted towards our DFT code", "charge": -1, "energy_eV": 5.02}, "HSE06": {"program": "our DFT code", "charge": -1, "energy_eV": 5.24, "by_charge_with_fermi_level_at_valence_band_top_eV": {"+1": 5.98, "0": 6.77, "−1": 8.13, "−2": 13.27, "−3": 18.98}}, "rev-vdW-DF2": {"program": "VASP, shifted towards our DFT code", "charge": -1, "energy_eV": 4.54}, "agreement": {"on_the_sign": "they agree", "spread_eV": 0.7, "spread_as_percent_of_the_mean_size": 14}}, "explaining_quantities": {"about": "These are for the first supercell, and the charges that came out stable, except those whose energy is only an estimate. Each functional relaxes from the last one's structure, and stops once it's predicted to gain under 8 meV more (16 in r²SCAN, after its first step), so distances may be a few hundredths of an Å off its own minimum, or still the last one's. One k-point can split bonds that should be equal, by as much as 6% for a soft centre in a narrow gap, and so a splitting of that size doesn't show a real distortion. A guest's move off its site may be false too. Orbitals are Kohn–Sham ones at the supercell's one k-point, which misses the band edges, and count from that functional's own valence-band top with no correction for the cell's charge, so they aren't transition levels. The nearest atoms needn't all be bonded.", "host_band_edges_on_r²SCAN's_structure_with_the_mean_potentials_aligned": {"r²SCAN": {"valence_band_top_eV": 0.0, "conduction_band_bottom_eV": 4.94}, "HSE06": {"valence_band_top_eV": -0.61, "conduction_band_bottom_eV": 5.17}}, "host_static_permittivity_in_r²SCAN_principal_values": [5.0, 5.1, 8.9], "r²SCAN": {"moments_and_shares": "within VASP's atomic spheres", "nearest_atoms_of_the_replaced_atom_Å": {"N": [1.69, 1.72, 1.73, 1.73]}, "by_charge": {"+1": {"nearest_atoms_Å": {"N": [2.1, 2.1, 2.11, 2.17]}, "guest_off_its_site_Å": 0.46, "largest_move_of_a_host_atom_Å": 1.18, "the_cell's_moment_μB": 0, "highest_filled_orbital": {"eV": -0.08, "percent_on_the_guest": 0}, "lowest_empty_orbital": {"eV": 0.67, "percent_on_the_guest": 26}}, "0": {"nearest_atoms_Å": {"N": [2.13, 2.19, 2.19, 3.01]}, "guest_off_its_site_Å": 0.72, "largest_move_of_a_host_atom_Å": 2.2, "percent_of_the_trapped_carrier_on_the_guest": 0}, "-1": {"nearest_atoms_Å": {"N": [2.2, 2.22, 2.24, 2.57]}, "guest_off_its_site_Å": 0.8, "largest_move_of_a_host_atom_Å": 1.85, "the_cell's_moment_μB": 0, "highest_filled_orbital": {"eV": 0.61, "percent_on_the_guest": 2}, "lowest_empty_orbital": {"eV": 4.47, "percent_on_the_guest": 61}}, "-2": {"nearest_atoms_Å": {"N": [2.26, 2.29, 2.62, 2.71], "C": [2.74]}, "guest_off_its_site_Å": 1.11, "largest_move_of_a_host_atom_Å": 2.08, "the_cell's_moment_μB": 1, "moment_on_the_guest_μB": 0.51, "highest_filled_orbital": {"eV": 3.18, "percent_on_the_guest": 71}, "lowest_empty_orbital": {"eV": 4.5, "percent_on_the_guest": 72}}, "-3": {"nearest_atoms_Å": {"N": [2.26, 2.35, 2.92], "C": [2.77]}, "guest_off_its_site_Å": 1.27, "largest_move_of_a_host_atom_Å": 2.44, "the_cell's_moment_μB": 0, "highest_filled_orbital": {"eV": 3.5, "percent_on_the_guest": 81}, "lowest_empty_orbital": {"eV": 5.05, "percent_on_the_guest": 42}}}}, "HSE06": {"moments_and_shares": "Hirshfeld's and Voronoi's, in our DFT code", "nearest_atoms_of_the_replaced_atom_Å": {"N": [1.69, 1.72, 1.73, 1.73]}, "by_charge": {"+1": {"nearest_atoms_Å": {"N": [2.04, 2.05, 2.05, 2.06]}, "guest_off_its_site_Å": 0.32, "largest_move_of_a_host_atom_Å": 0.94, "the_cell's_moment_μB": 0, "highest_filled_orbital": {"eV": -0.11, "percent_on_the_guest": 0}, "lowest_empty_orbital": {"eV": 2.22, "percent_on_the_guest": 26}}, "0": {"nearest_atoms_Å": {"N": [2.13, 2.16, 2.16, 3.0]}, "guest_off_its_site_Å": 0.69, "largest_move_of_a_host_atom_Å": 2.19, "the_cell's_moment_μB": 1, "moment_on_the_guest_μB": 0.0, "highest_filled_orbital": {"eV": 0.08, "percent_on_the_guest": 5}, "lowest_empty_orbital": {"eV": 1.44, "percent_on_the_guest": 0}}, "-1": {"nearest_atoms_Å": {"N": [2.18, 2.2, 2.2, 2.59]}, "guest_off_its_site_Å": 0.77, "largest_move_of_a_host_atom_Å": 1.84, "the_cell's_moment_μB": 0, "highest_filled_orbital": {"eV": 0.69, "percent_on_the_guest": 3}, "lowest_empty_orbital": {"eV": 5.38, "percent_on_the_guest": 38}}, "-2": {"nearest_atoms_Å": {"N": [2.24, 2.27, 2.63, 2.72], "C": [2.76]}, "guest_off_its_site_Å": 1.09, "largest_move_of_a_host_atom_Å": 2.08, "the_cell's_moment_μB": 1, "moment_on_the_guest_μB": 0.64, "highest_filled_orbital": {"eV": 3.41, "percent_on_the_guest": 55}, "lowest_empty_orbital": {"eV": 5.25, "percent_on_the_guest": 50}}, "-3": {"nearest_atoms_Å": {"N": [2.24, 2.33, 2.96], "C": [2.78]}, "guest_off_its_site_Å": 1.25, "largest_move_of_a_host_atom_Å": 2.42, "the_cell's_moment_μB": 0, "highest_filled_orbital": {"eV": 3.73, "percent_on_the_guest": 61}, "lowest_empty_orbital": {"eV": 5.94, "percent_on_the_guest": 20}}}}, "DD-RSH-CAM": {"moments_and_shares": "Hirshfeld's and Voronoi's, in our DFT code", "nearest_atoms_of_the_replaced_atom_Å": {"N": [1.69, 1.72, 1.73, 1.73]}, "by_charge": {"+1": {"nearest_atoms_Å": {"N": [2.02, 2.03, 2.03, 2.04]}, "guest_off_its_site_Å": 0.26, "largest_move_of_a_host_atom_Å": 0.88, "the_cell's_moment_μB": 0, "highest_filled_orbital": {"eV": -0.13, "percent_on_the_guest": 0}, "lowest_empty_orbital": {"eV": 4.1, "percent_on_the_guest": 28}}, "0": {"nearest_atoms_Å": {"N": [2.11, 2.15, 2.15, 3.03]}, "guest_off_its_site_Å": 0.62, "largest_move_of_a_host_atom_Å": 2.2, "the_cell's_moment_μB": 1, "moment_on_the_guest_μB": 0.0, "highest_filled_orbital": {"eV": 0.13, "percent_on_the_guest": 10}, "lowest_empty_orbital": {"eV": 3.54, "percent_on_the_guest": 0}}, "-1": {"nearest_atoms_Å": {"N": [2.17, 2.19, 2.19, 2.59]}, "guest_off_its_site_Å": 0.71, "largest_move_of_a_host_atom_Å": 1.84, "the_cell's_moment_μB": 0, "highest_filled_orbital": {"eV": 0.82, "percent_on_the_guest": 8}, "lowest_empty_orbital": {"eV": 6.95, "percent_on_the_guest": 39}}, "-2": {"nearest_atoms_Å": {"N": [2.23, 2.25, 2.63, 2.72]}, "guest_off_its_site_Å": 1.04, "largest_move_of_a_host_atom_Å": 2.08, "the_cell's_moment_μB": 1, "moment_on_the_guest_μB": 0.65, "highest_filled_orbital": {"eV": 3.7, "percent_on_the_guest": 56}, "lowest_empty_orbital": {"eV": 6.79, "percent_on_the_guest": 50}}, "-3": {"nearest_atoms_Å": {"N": [2.24, 2.32, 2.99], "C": [2.83]}, "guest_off_its_site_Å": 1.21, "largest_move_of_a_host_atom_Å": 2.42, "the_cell's_moment_μB": 0, "highest_filled_orbital": {"eV": 4.11, "percent_on_the_guest": 61}, "lowest_empty_orbital": {"eV": 7.5, "percent_on_the_guest": 34}}}}}, "structure": {"host": {"relaxed_in": "r²SCAN", "relaxed_by": "our DFT code", "cell": {"a": 5.467, "b": 13.926, "c": 4.85}, "sites": [["Si", "8b", 0.097, 0.2023, 0], ["C", "4a", 0, 0, 0.0491], ["N", "8b", 0.0282, 0.0856, 0.0553], ["N", "8b", 0.1257, 0.228, 0.6543]], "starting_structure": "a calculated one from the Materials Project"}, "defect_in_r²SCAN": {"supercell_vectors_Å": [[10.935, 0.0, 0.0], [5.467, -6.963, -7.274], [5.467, 6.963, -7.274]], "the_16_nearest_atoms_from_the_guest_by_charge_Å": {"+1": [["N", 0.31, 0.88, -1.89], ["N", 1.84, 0.62, 0.82], ["N", -1.15, 1.57, 0.81], ["N", -0.36, -1.68, 1.33], ["C", -0.33, -2.76, 0.75], ["N", 1.88, -1.24, -1.98], ["Si", 1.84, 0.39, -2.49], ["Si", 1.89, 0.4, 2.52], ["Si", -0.92, 1.77, 2.5], ["Si", -2.65, 1.83, 0.0], ["Si", -0.97, 1.85, -2.48], ["N", -2.42, 1.43, -1.66], ["N", 0.32, 0.77, 3.17], ["Si", 2.9, 1.69, -0.01], ["N", 3.07, 1.3, -1.69], ["N", -0.25, -3.83, 0.21]], "0": [["N", 0.37, 1.1, -1.79], ["N", -1.08, 1.71, 0.85], ["N", 1.84, 0.83, 0.85], ["N", -0.37, -1.94, 2.27], ["N", 2.05, -0.98, -1.99], ["C", -0.36, -2.74, 1.37], ["Si", 1.87, 0.67, -2.42], ["Si", 1.92, 0.65, 2.54], ["Si", -2.55, 2.03, 0.07], ["Si", -0.88, 2.05, -2.4], ["N", -2.37, 1.64, -1.61], ["Si", -0.86, 1.99, 2.5], ["N", 0.37, 1.01, 3.23], ["N", -0.37, -3.41, 0.32], ["Si", 2.9, 1.91, 0.05], ["C", 2.33, -2.15, -2.11]], "-1": [["N", -1.06, 1.74, 0.84], ["N", 1.85, 0.88, 0.84], ["N", 0.41, 1.27, -1.79], ["N", -0.28, -1.56, 2.03], ["C", -0.32, -2.49, 1.27], ["N", 2.05, -0.87, -2.04], ["Si", 1.87, 0.79, -2.44], ["Si", 1.94, 0.71, 2.53], ["Si", -2.52, 2.1, 0.06], ["Si", -0.84, 2.05, 2.48], ["N", -2.34, 1.72, -1.62], ["N", -0.35, -3.3, 0.31], ["Si", -0.85, 2.17, -2.41], ["N", 0.41, 1.13, 3.25], ["Si", 2.9, 1.98, 0.05], ["C", 2.35, -2.04, -2.15]], "-2": [["N", 0.56, 1.33, -1.74], ["N", -0.82, 1.94, 0.9], ["N", 2.08, 1.28, 0.94], ["N", -0.22, -1.44, 2.29], ["C", -0.18, -2.31, 1.47], ["N", -0.1, -3.05, 0.45], ["Si", -2.27, 2.32, 0.15], ["N", 2.42, -0.65, -2.07], ["Si", 2.08, 1.0, -2.32], ["N", -2.16, 2.01, -1.56], ["Si", -0.62, 2.36, -2.31], ["Si", -0.6, 2.26, 2.52], ["Si", 2.17, 1.04, 2.56], ["N", 0.65, 1.39, 3.34], ["N", -3.04, -0.59, -2.09], ["C", 2.65, -1.83, -2.11]], "-3": [["N", 0.05, 1.33, -1.82], ["N", 1.43, 1.62, 0.93], ["C", -0.63, -2.26, 1.48], ["N", -0.82, -2.79, 0.34], ["N", -0.45, -1.63, 2.47], ["Si", 1.61, 1.11, -2.41], ["Si", 1.54, 1.35, 2.56], ["N", -1.44, 2.87, 0.94], ["N", 2.28, -0.48, -2.58], ["Si", -1.09, 2.46, -2.28], ["C", 2.22, -1.65, -2.28], ["Si", 2.58, 2.5, 0.11], ["N", 2.07, -0.24, 2.98], ["N", 0.01, 1.68, 3.3], ["N", -2.64, 2.23, -1.54], ["N", 2.77, 2.11, -1.57]]}}}, "notes": {"on all the methods": ["Charges from +1 to −3 were calculated, in a supercell of 84 atoms whose images lie 10.9 Å apart. There, at one mean-value k-point, away from Γ, VASP relaxed 78 defect structures with PBEsol, and then, with r²SCAN, the best at each charge that the defect held. A relaxation stops, often at its first step in the second functional, once it is predicted to gain under 4 meV more in the first or 8 meV in the second (16 after its first step), and that gain is counted. One that runs out of steps may have up to 50 meV left. The size correction (after Kumagai and Oba) uses a static permittivity of 5.0 to 8.9 by axis. Of the structures in PBEsol, 40 began from random distortions, at charges of +1, −1, −2 and −3. Where PBEsol left other forms near the best there, the lowest few were relaxed in r²SCAN too. Last, four in PBEsol began from the best structure of a nearby charge. That stage, with its finds carried to nearby charges, lowered the first supercell's own state by 0.36 eV at −3. Since the first supercell's size can decide between close structures, three more of them, at charges of +1, −2 and −3, were relaxed in r²SCAN in a larger one too. For the charge −3 such a structure lies 0.12 eV (2% of HSE06's gap) below the earlier choice there, and 0.36 eV above it in the first supercell. It takes that one's place in both cells. A structure that was replaced didn't go on to the hybrids, in which it could be the lower.", "Only the nearest neighbours are listed, so longer bonds may be left out.", "Every value leaves out spin–orbit coupling, which in r²SCAN hardly changes the host's gap.", "The host was relaxed with its symmetry kept. On a coarser k-mesh that both codes took, VASP's gap with the supercell's PAW files differs from our DFT code's in HSE06 by +0.001 eV (+0.0%), and in DD-RSH-CAM by +0.026 eV (+0.4%).", "DD-RSH-CAM's share of exact exchange comes from the electronic permittivity in r²SCAN, and wasn't made self-consistent. Fitted to the screening in the random-phase approximation on r²SCAN's bands, its inverse range is 1.31 Å⁻¹.", "The search can still miss a lower structure. In 91 settled defects of a random sample, twelve further random starting structures at each charge that they held lowered the least energy at some Fermi level by over 0.1 eV in 11, in r²SCAN's first supercell. The median of those falls was 0.4 eV (17% of the gap), and the largest 1.9 eV. Counting unstable charges too, 27 of 424 states fell by over 0.1 eV. This record's values include no such further random structures.", "At a charge of −3, the stage with random starts replaced the search's earlier state, for a gain of under 0.5 eV. That earlier state may not have gone on to any larger supercell or hybrid, where it could be the lower. ", "To scale any error here, 0.1 eV is 1.7% of this crystal's gap in HSE06. The tests and other runs of ours that the methods' notes cite mostly used earlier builds of the programs."], "on r²SCAN": ["Aligned by the mean electrostatic potential, HSE06's valence-band top lies 0.61 eV below r²SCAN's, and its conduction-band bottom 0.23 eV above r²SCAN's, whose gap is 4.94 eV with the supercell's settings. Unless it is said below, a deep level stays put while those edges move, so its depth changes by that edge's shift.", "With r²SCAN, VASP also relaxed the states that are stable or nearly so in a larger supercell, of 168 atoms whose images lie 13.9 Å apart, and corrected them likewise. That changed their energies by +0.07 eV at +1, +0.02 eV at 0 with the hole trapped, +0.07 eV at −1, +0.07 eV at −2 and +0.12 eV at −3. The results include those changes, while the structures and the relaxation that follows a capture are the first cell's. Any other charge takes the change of the nearest one that was repeated without a trapped carrier, or of that one's earlier structure where the larger cell chose another. Counting from the valence-band top, and with the structures that the larger cell chose, the first cell alone gave (+1/0) unsettled at 0.07 eV; (0/−1) at 1.98 eV; (−1/−2) at 5.12 eV; (−2/−3) at 5.69 eV.", "The level (+1/0) isn't settled, since if the localised hole comes out too deep, it comes out too near the valence band. The crossing (+1/−1) doesn't depend on that, and lies 1.02 eV above the valence-band top. At the level (0/−1) the hole is localised on and around one N (one with 1 Bi and 1 C neighbours). Its energy is taken from the orbital that it empties, in the distorted cell with that orbital filled, since r²SCAN would spread it out, and moves with the valence-band top from r²SCAN to HSE06.", "At a charge of +1, it has 4 N at 2.10 to 2.17 Å, where Si had 4 N at 1.69 to 1.73 Å, and lies 0.5 Å off the site, and one N atom has moved 1.2 Å away from the defect's site. At a charge of −1, it has 4 N at 2.20 to 2.57 Å, where Si had 4 N at 1.69 to 1.73 Å, and lies 0.8 Å off the site, and one N atom has moved 1.9 Å away from the defect's site. At a charge of −2, with one unpaired electron and 76% of the atoms' spin on one Bi, it has 4 N at 2.26 to 2.71 Å and 1 C at 2.74 Å, where Si had 4 N at 1.69 to 1.73 Å and 1 C at 2.88 Å, and lies 1.1 Å off the site, and one N atom has moved 2.1 Å away from the defect's site. At a charge of −3, it has 2 N at 2.26 to 2.35 Å, where Si had 4 N at 1.69 to 1.73 Å (of which 2 N are now 2.99 to 3.35 Å away), and lies 1.3 Å off the site, and one N atom has moved 2.4 Å away from the defect's site. At a charge of 0 the defect has the localised hole. 46% of its orbital is on one N, with 43% on another N nearby. The first N's bond to C, of 1.20 Å, hardly changes, and its bond to Bi, of 2.57 Å, lengthens by 0.44 Å. The N moves 0.33 Å relative to those neighbours.", "By these energies the crystal can't form from N₂ at 1000 K and 1 bar (−1.03 eV for N), so, of the growths that its competing phases allow, the one that needs the least of that gas is taken, whether or not it is the best. These energies put the crystal 82 meV per atom above its competing phases of other formulas, so it is taken as level with them, which narrows the chemical potentials' range or fixes them.", "At a charge of 0 the defect can capture an electron from the conduction-band bottom, which frees 3.75 eV. The atoms then move, by 2.4 amu^½ Å in mass-weighted distance, and give 0.77 eV to phonons, so the emission peaks at 2.98 eV. Of that relaxation, 0.26 eV is the correction for the cell's size, mostly for the ions' polarisation beyond it. The motion and its forces are only those within the cell. By the forces that set off that motion, the phonons' mean energy is 91 meV, and so the Huang–Rhys factor is 8.5. That makes the band 0.62 eV wide at half its height in the cold, and 0.64 eV at 300 K. The two states' parabolas cross 2.9 eV up, which is the classical barrier to capture without light. Any error in HSE06's gap passes into these energies. Stiff modes rule the phonons' mean energy, so the Huang–Rhys factor is a lower bound. The electron is taken from its band's edge, though by this method it first traps itself in this crystal, by 1.38 eV, which would lower the zero-phonon line by as much. In our tests of an earlier version of this method in GaN, emission peaks were 0.15 to 0.9 eV too low, or 4 to 26% of its gap.", "Spin–orbit coupling is left out, and could move a level in the 6p shell of Bi by half an eV or more, though hardly one in its 6s shell. That near the conduction-band bottom, and at so high a charge, (−2/−3) may not lie in the gap at all, given the error of the correction for the cell's size. The search stops at a charge of −3, though the defect may have room for more electrons. So a level may be missing, and the formation energy too high where the Fermi level is high.", "By this method a hole also traps itself in the perfect crystal, by 0.30 eV, so no more than the rest of its depth binds it to the defect.", "These numbers aren't settled, and are only for information. Counted from the valence-band top, the runs put the level (+1/0) at 0.02 eV.", "With the Fermi level less than 0.84 eV below the conduction-band bottom its energy is below zero, so it would form until it had pushed the Fermi level back. No growth is in equilibrium with so unstable a crystal. ", "The supercell's shape and volume were held, and the strain around this Bi reaches its images, so the formation energies may be too high or too low.", "The size correction reaches 2.1 eV in the first supercell, so the energy at a charge of −3 is less sure. The level (−2/−3) lies inside r²SCAN's own conduction band, and would leave the gap if it moved with that edge to HSE06's. By this method, the last electron at a charge of −2 and −3 is bound hardly more deeply, if at all, than one that traps itself in the perfect crystal, which gains 1.38 eV with its self-interaction avoided. So it may belong or pass to the host, and those charges may not be stable. HSE06 often makes so wide a gap too narrow, by a few tenths of an eV or, in the widest, by over 2 eV, so levels may lie further from one edge or both than is given, and one just inside the true gap may be missed. The edges' error also passes into the formation energies of charged states, and of those with a shallow or localised carrier.", "The chemical potentials rest on energies at 0 K in r²SCAN, by our DFT code, of the elements, the host and any competing phases, each relaxed within its symmetry and searched for lower magnetic states in small cells. Those phases were picked from lists of known and predicted crystals by earlier calculations and learned potentials' estimates, so one may have been missed. Unmeasured cells that seem to be only the host with a little of the guest weren't counted."], "on HSE06": ["Our DFT code then relaxed the perfect cell and seven of the defect's structures in HSE06, on the same lattice. The perfect cell's atoms moved by up to 0.01 Å, which gained 0.07 eV, and the defect's structures were given the same moves beforehand. The valence-band top and the gap of 5.78 eV are HSE06's by our DFT code for the crystal's own cell, whose atoms were relaxed likewise, but on a k-mesh and with its symmetry kept. That widened the gap by 0.01 eV.", "At each structure's end our DFT code searched for a lower electronic state, with the net spin free. The atoms were held in that search, so it can miss a state that is lower only once they have moved. For the states that count it found none more than 0.03 eV lower.", "At a charge of +1 the defect was also relaxed from this hybrid's state at a charge of 0, with a further hole put on another N nearby, which gave no clearly lower state with that hole trapped.", "With r²SCAN, VASP also relaxed the states that are stable or nearly so in a larger supercell, of 168 atoms whose images lie 13.9 Å apart, and corrected them likewise. That changed their energies by +0.07 eV at +1, +0.02 eV at 0, +0.07 eV at −1, +0.07 eV at −2 and +0.12 eV at −3. HSE06 wasn't run in that cell, and its energies at those charges are given the same changes. Any other charge takes the change of the nearest one that was repeated without a trapped carrier, or of that one's earlier structure where the larger cell chose another. Where its own hole is spread and not trapped, that state takes the change of the one without it.", "As the Fermi level rises through the gap, the defect's charge goes from +1 to 0, then −1, then −2, then −3. (+1/0) lies 0.79 eV above the valence-band top and 4.99 eV below the conduction-band bottom. (0/−1) lies 1.36 eV above the valence-band top and 4.42 eV below the conduction-band bottom. (−1/−2) lies 5.14 eV above the valence-band top and 0.64 eV below the conduction-band bottom. (−2/−3) lies 5.71 eV above the valence-band top and 0.07 eV below the conduction-band bottom.", "Counting from the valence-band top, the study from r²SCAN's energies, in HSE06's gap of 5.77 eV on r²SCAN's structure, has (+1/0) unsettled at 0.02 eV; (0/−1) at 2.03 eV; (−1/−2) at 5.12 eV; (−2/−3) at 5.74 eV. That study's energy at a charge of 0 isn't plain r²SCAN's, whose self-interaction tends to spread a carrier. The trapped hole's energy is taken from its orbital, as calculated in the same structure without that carrier.", "At a charge of +1, it has 4 N at 2.05 Å, where Si had 4 N at 1.69 to 1.73 Å, and lies 0.3 Å off the site, and one N atom has moved 0.9 Å away from the defect's site. At a charge of 0, with one unpaired electron and 86% of the atoms' spin on two N, it has 3 N at 2.13 to 2.16 Å, where Si had 4 N at 1.69 to 1.73 Å (of which 1 N is now 3.00 Å away), and lies 0.7 Å off the site, and one N atom has moved 2.2 Å away from the defect's site. At a charge of −1, it has 4 N at 2.18 to 2.59 Å, where Si had 4 N at 1.69 to 1.73 Å, and lies 0.8 Å off the site, and one N atom has moved 1.8 Å away from the defect's site. At a charge of −2, with one unpaired electron and 64% of the atoms' spin on one Bi, it has 4 N at 2.24 to 2.72 Å, where Si had 4 N at 1.69 to 1.73 Å, and lies 1.1 Å off the site, and one N atom has moved 2.1 Å away from the defect's site. At a charge of −3, it has 2 N at 2.24 to 2.33 Å, where Si had 4 N at 1.69 to 1.73 Å (of which 2 N are now 2.99 to 3.35 Å away), and lies 1.3 Å off the site, and one N atom has moved 2.4 Å away from the defect's site.", "The defect's own relaxation in HSE06 gained 0.23 eV at +1, 0.03 eV at 0, 0.03 eV at −1, 0.03 eV at −2 and 0.03 eV at −3. With self-interaction taken out, the study in r²SCAN traps a hole 2.03 eV from the valence-band top, at a charge of 0. Methods can differ by half an eV or more on such a carrier, even on one structure.", "At a charge of 0 the defect can capture an electron from the conduction-band bottom, which frees 4.42 eV. The atoms then move, by 2.4 amu^½ Å in mass-weighted distance, and give 0.69 eV to phonons, so the emission peaks at 3.73 eV. Of that relaxation, 0.19 eV is the correction for the cell's size, mostly for the ions' polarisation beyond it. The motion and its forces are only those within the cell. By the forces that set off that motion, the phonons' mean energy is 95 meV. That makes the band 0.60 eV wide at half its height in the cold, and 0.62 eV at 300 K. The two states' parabolas cross 5.0 eV up, which is the classical barrier to capture without light. Any error in HSE06's gap passes into these energies. Stiff modes rule the phonons' mean energy, and far softer ones the atoms' motion, so that Huang–Rhys factor can't be trusted. This hybrid's light, as it's calculated here, wasn't checked against measurement.", "Spin–orbit coupling is left out, and could move a level in the 6p shell of Bi by half an eV or more, though hardly one in its 6s shell. That near the conduction-band bottom, and at so high a charge, (−2/−3) may not lie in the gap at all, given the error of the correction for the cell's size. The search stops at a charge of −3, though the defect may have room for more electrons. So a level may be missing where the Fermi level is high.", "In the study in r²SCAN, the last hole at a charge of +1 is bound hardly more deeply, if at all, than one that traps itself in the perfect crystal, which gains 0.30 eV with its self-interaction avoided. So it may belong or pass to the host, and that charge may not be stable. In the study in r²SCAN, the last electron at a charge of −2 and −3 is bound hardly more deeply, if at all, than one that traps itself in the perfect crystal, which gains 1.38 eV with its self-interaction avoided. So it may belong or pass to the host, and those charges may not be stable. HSE06 often makes so wide a gap too narrow, by a few tenths of an eV or, in the widest, by over 2 eV, so levels may lie further from one edge or both than is given, and one just inside the true gap may be missed.", "The search can miss holes that are trapped on separate anions, and the hybrid was given a further start for them only where its notes say so, on one choice of atoms. So a state with several holes may lie lower than any here, by some tenths of an eV or more, which would move or add levels on the valence band's side."], "on DD-RSH-CAM": ["Our DFT code then relaxed the perfect cell and seven of the defect's structures in DD-RSH-CAM, on the same lattice. The perfect cell's atoms moved by up to 0.05 Å, which gained 0.36 eV, and the defect's structures were given the same moves beforehand. The valence-band top and the gap of 7.46 eV are DD-RSH-CAM's by our DFT code for the crystal's own cell, whose atoms were relaxed likewise, but on a k-mesh and with its symmetry kept. That widened the gap by 0.04 eV. DD-RSH-CAM's share of exact exchange falls from 100% at short range to 30% at long range, which is the inverse of the crystal's electronic permittivity, and is half way between at 0.4 Å.", "At each structure's end our DFT code searched for a lower electronic state, with the net spin free. The atoms were held in that search, so it can miss a state that is lower only once they have moved. For the states that count it found none more than 0.03 eV lower.", "At a charge of +1 the defect was also relaxed from this hybrid's state at a charge of 0, with a further hole put on another N nearby, which gave no clearly lower state with that hole trapped.", "With r²SCAN, VASP also relaxed the states that are stable or nearly so in a larger supercell, of 168 atoms whose images lie 13.9 Å apart, and corrected them likewise. That changed their energies by +0.07 eV at +1, +0.02 eV at 0, +0.07 eV at −1, +0.07 eV at −2 and +0.12 eV at −3. DD-RSH-CAM wasn't run in that cell, and its energies at those charges are given the same changes. Any other charge takes the change of the nearest one that was repeated without a trapped carrier, or of that one's earlier structure where the larger cell chose another. Where its own hole is spread and not trapped, that state takes the change of the one without it.", "As the Fermi level rises through the gap, the defect's charge goes from +1 to 0, then −1, then −2, then −3. (+1/0) lies 1.72 eV above the valence-band top and 5.74 eV below the conduction-band bottom. (0/−1) lies 2.47 eV above the valence-band top and 4.98 eV below the conduction-band bottom. (−1/−2) lies 6.11 eV above the valence-band top and 1.35 eV below the conduction-band bottom. (−2/−3) lies 6.77 eV above the valence-band top and 0.69 eV below the conduction-band bottom.", "Counting from the valence-band top, the study from r²SCAN's energies, in HSE06's gap of 5.8 eV, has (+1/0) unsettled at 0.02 eV; (0/−1) at 2.03 eV; (−1/−2) at 5.12 eV; (−2/−3) at 5.74 eV. That puts (0/−1) 3.75 eV, (−1/−2) 0.65 eV and (−2/−3) 0.03 eV below HSE06's conduction-band bottom. That study's energy at a charge of 0 isn't plain r²SCAN's, whose self-interaction tends to spread a carrier. The trapped hole's energy is taken from its orbital, as calculated in the same structure without that carrier.", "At a charge of +1, it has 4 N at 2.03 Å, where Si had 4 N at 1.69 to 1.73 Å, and lies 0.3 Å off the site, and one N atom has moved 0.9 Å away from the defect's site. At a charge of 0, with one unpaired electron and 87% of the atoms' spin on two N, it has 3 N at 2.11 to 2.15 Å, where Si had 4 N at 1.69 to 1.73 Å (of which 1 N is now 3.03 Å away), and lies 0.6 Å off the site, and one N atom has moved 2.2 Å away from the defect's site. At a charge of −1, it has 4 N at 2.17 to 2.59 Å, where Si had 4 N at 1.69 to 1.73 Å, and lies 0.7 Å off the site, and one N atom has moved 1.8 Å away from the defect's site. At a charge of −2, with one unpaired electron and 65% of the atoms' spin on one Bi, it has 4 N at 2.23 to 2.72 Å, where Si had 4 N at 1.69 to 1.73 Å, and lies 1.0 Å off the site, and one N atom has moved 2.1 Å away from the defect's site. At a charge of −3, it has 2 N at 2.24 to 2.32 Å, where Si had 4 N at 1.69 to 1.73 Å (of which 2 N are now 2.99 to 3.31 Å away), and lies 1.2 Å off the site, and one N atom has moved 2.4 Å away from the defect's site.", "The defect's own relaxation in DD-RSH-CAM gained 0.49 eV at +1, 0.12 eV at 0, 0.13 eV at −1, 0.13 eV at −2 and 0.15 eV at −3. With self-interaction taken out, the study in r²SCAN traps a hole 2.03 eV from the valence-band top, at a charge of 0. Methods can differ by half an eV or more on such a carrier, even on one structure.", "At a charge of 0 the defect can capture an electron from the conduction-band bottom, which frees 4.98 eV. The atoms then move, by 2.5 amu^½ Å in mass-weighted distance, and give 0.75 eV to phonons, so the emission peaks at 4.23 eV. Of that relaxation, 0.19 eV is the correction for the cell's size, mostly for the ions' polarisation beyond it. The motion and its forces are only those within the cell. By the forces that set off that motion, the phonons' mean energy is 104 meV. That makes the band 0.66 eV wide at half its height in the cold, and 0.67 eV at 300 K. The two states' parabolas cross 6.0 eV up, which is the classical barrier to capture without light. Any error in DD-RSH-CAM's gap passes into these energies. Stiff modes rule the phonons' mean energy, and far softer ones the atoms' motion, so that Huang–Rhys factor can't be trusted. This hybrid's light, as it's calculated here, wasn't checked against measurement.", "Spin–orbit coupling is left out, and could move a level in the 6p shell of Bi by half an eV or more, though hardly one in its 6s shell. The search stops at a charge of −3, though the defect may have room for more electrons. So a level may be missing where the Fermi level is high.", "In the study in r²SCAN, the last hole at a charge of +1 is bound hardly more deeply, if at all, than one that traps itself in the perfect crystal, which gains 0.30 eV with its self-interaction avoided. So it may belong or pass to the host, and that charge may not be stable. In the study in r²SCAN, the last electron at a charge of −2 and −3 is bound hardly more deeply, if at all, than one that traps itself in the perfect crystal, which gains 1.38 eV with its self-interaction avoided. So it may belong or pass to the host, and those charges may not be stable.", "The search can miss holes that are trapped on separate anions, and the hybrid was given a further start for them only where its notes say so, on one choice of atoms. So a state with several holes may lie lower than any here, by some tenths of an eV or more, which would move or add levels on the valence band's side."]}, "run_times": ["HSE06 single point, with a search for lower states, in our DFT code, 2 runs (84 atoms): 91 to 262 s each on 8 vCPUs (AMD EPYC).", "HSE06 relaxation, with a search for lower states, in our DFT code, 8 runs (84 atoms): 236 to 4,827 s each on 8 vCPUs (AMD EPYC, Intel Xeon).", "HSE06 band edges of the host in our DFT code (14 atoms): 15 s on 16 vCPUs (AMD EPYC).", "HSE06 relaxation of the host's own cell in our DFT code (14 atoms): 46 s on 8 vCPUs (Intel Xeon).", "HSE06 band edges of the host in our DFT code (14 atoms): 40 s on 8 vCPUs (AMD EPYC).", "DD-RSH-CAM single point, with a search for lower states, in our DFT code, 2 runs (84 atoms): 283 to 418 s each on 8 vCPUs (AMD EPYC, Intel Xeon).", "DD-RSH-CAM relaxation, with a search for lower states, in our DFT code, 8 runs (84 atoms): 471 to 4,018 s each on 8 vCPUs (AMD EPYC, Intel Xeon).", "DD-RSH-CAM band edges of the host in our DFT code (14 atoms): 22 s on 16 vCPUs (AMD EPYC).", "DD-RSH-CAM relaxation of the host's own cell in our DFT code (14 atoms): 86 s on 8 vCPUs (AMD EPYC).", "DD-RSH-CAM band edges of the host in our DFT code (14 atoms): 120 s on 8 vCPUs (Intel Xeon).", "HSE06 single point of a reference in our DFT code, 2 runs (2 atoms): 13 to 55 s each on 8 vCPUs (AMD EPYC, Intel Xeon).", "r²SCAN single point, with a search for lower states, in our DFT code, 6 runs (84 atoms): 35 to 208 s each on 8 vCPUs (AMD EPYC, Intel Xeon).", "r²SCAN single point of a reference in our DFT code, 2 runs (2 atoms): 3 to 7 s each on 8 vCPUs (AMD EPYC).", "G₀W₀ of the host in our DFT code (14 atoms): 20 s on 16 vCPUs (Intel Xeon).", "G₀W₀ of a doped supercell in our DFT code, 2 runs (84 atoms): 92 to 96 s each on 16 vCPUs (AMD EPYC)."]}